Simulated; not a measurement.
{"formula": "SrCu2Sb2", "space_group": "P4/nmm", "property": "Mössbauer parameters", "of": {"nucleus": "121Sb"}, "method": {"name": "r²SCAN", "program": "dft", "known_error": "In our tests its isomer shifts missed 16 measured ones by 0.5 mm/s on average, and its quadrupole couplings missed 83 measured ones of various elements, three of them Sb's, by 10% in the median."}, "notes": ["The parameters are for atoms at rest. The coupling is eQVzz, for a tabulated quadrupole moment Q of −543 mb (Stone, IAEA, INDC(NDS)-0833, 2021). A site's number counts its element's sites in the structure's order.", "The isomer shift is against InSb, from the density at the nucleus by a straight line that is fitted to measured shifts. In our tests that line put InSb itself at +0.47 mm/s, and not at zero. How well it ranks similar crystals hasn't been tested.", "Spin–orbit coupling is left out, which can move the gradients at and beside Sb. In our tests it moved some heavy elements' by next to nothing, and Bi's in Bi₂Se₃ by over half."], "caution": "Some of these results are doubtful; see the notes after them.", "values": {"sites": {"Sb1": {"isomer_shift_mm_per_s": -1.28, "quadrupole_coupling_mm_per_s": 11.76, "Vzz_1e21_V_per_m2": -26.8, "asymmetry": 0, "Vzz_axis": "along c"}, "Sb2": {"isomer_shift_mm_per_s": 1.84, "quadrupole_coupling_mm_per_s": 0.02, "Vzz_1e21_V_per_m2": -0.053, "asymmetry": 0, "Vzz_axis": "along c (towards a neighbouring Cu)"}}, "mean_isomer_shift_mm_per_s": 0.28}, "structure": {"origin_choice": 2, "cell": {"a": 4.557, "c": 10.798}, "sites": [["Sr", "2c", 0.25, 0.25, 0.2372], ["Cu", "2a", 0.75, 0.25, 0], ["Cu", "2c", 0.25, 0.25, 0.6328], ["Sb", "2b", 0.75, 0.25, 0.5], ["Sb", "2c", 0.25, 0.25, 0.8708]], "relaxed_in": "r²SCAN", "starting_structure": "a calculated one from the Materials Project"}, "ground_state": {"method": "r²SCAN", "program": "dft", "energy_above_hull_meV_per_atom": 0, "magnetic_order": "none"}, "notes_on_the_results": {"notes": ["At Sb2, a coarser mesh of k-points changes the quadrupole coupling by 0.03 mm/s.", "By Löwdin's projections, Sb1's valence shell holds 1.70 s and 3.60 p electrons, of which the p orbital along the axis of Vzz holds 1.41 electrons, and the two across it 1.09 each on average; Sb2's valence shell holds 1.54 s and 4.07 p electrons, of which the p orbital along the axis of Vzz holds 1.36 electrons, and the two across it 1.35 each on average. These counts move charge from anions to cations, so they compare only between sites with like neighbours, and to about 0.03 electron. They can explain a change of tens of percent in a gradient, but no smaller one. In a few test crystals an s electron was worth about −19 mm/s of shift, and a p electron +1.", "The remaining notes are on the crystal's structure and ground state.", "Learned potentials relaxed some other structures of this formula and put them higher, and DFT didn't calculate them, so one may still be lower."]}, "run_times": {"this_property": ["r²SCAN single point with electric field gradients (10 atoms, 1,690 k-points): 16 s on 16 vCPUs (AMD EPYC).", "r²SCAN single point with electric field gradients (10 atoms, 784 k-points): 35 s on 4 vCPUs (Intel Xeon).", "r²SCAN single point (10 atoms, 384 k-points): 39 s on 4 vCPUs (Intel Xeon).", "Together these used 9.2 vCPU-minutes."]}}